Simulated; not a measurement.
{"formula": "V5Ge3", "space_group": "I4/mcm", "property": "relaxed structure and ground state", "method": {"name": "r²SCAN0", "program": "dft", "in_general": "The crystal is relaxed with density functional theory in a plane-wave PAW code, using r²SCAN0, a hybrid of r²SCAN with a quarter of exact exchange, with spin. DFT starts from a learned potential's guess (PET-MAD or PET-OMat) where that lies near the starting structure, and from the starting structure too where the guess goes far. A few collinear magnetic orders are tried wherever a moment survives, and the relaxation keeps the starting symmetry unless such an order lowers it. All this is at 0 K, for perfectly ordered crystals, without zero-point energy, spin–orbit coupling, a Hubbard U or long-range dispersion forces. Here r²SCAN relaxes each crystal first and searches its magnetic orders. r²SCAN0 then relaxes it again on a coarser k-mesh, and its energy is corrected to the usual mesh by the change that r²SCAN shows between the two. In HSE06, where we tested it, that leaves an error of about 2 meV per atom in an insulator, and up to 20 in a metal. Where both functionals give a crystal no moments and a gap of over 0.15 eV, and r²SCAN shows that the coarser mesh displaces its structure, that is corrected in the same way.", "caveats": ["In a magnetic alloy or element, r²SCAN0 has several states of the d orbitals, and one of lower symmetry may lie below this one. In our tests in HSE06 one did in four of eight such metals, by 0.04 to 0.21 eV per atom."]}, "notes": ["In a magnetic alloy or element, r²SCAN0 has several states of the d orbitals, and one of lower symmetry may lie below this one. In our tests in HSE06 one did in four of eight such metals, by 0.04 to 0.21 eV per atom.", "r²SCAN0 began from r²SCAN's result, and ran on a coarser k-mesh. Its energy is corrected to the usual mesh by the change that r²SCAN shows between the two, which in a metal leaves it uncertain by 5 to 20 meV per atom."], "structure": {"cell": {"a": 9.836, "c": 4.829}, "sites": [["V", "4b", 0, 0.5, 0.25], ["V", "16k", 0.0817, 0.2273, 0], ["Ge", "4a", 0, 0, 0.25], ["Ge", "8h", 0.1599, 0.6599, 0]], "relaxed_in": "r²SCAN0", "starting_structure": "a calculated one from the Materials Project", "before_relaxation": {"space_group": "I4/mcm", "cell": {"a": 9.576, "c": 4.853}, "sites": [["V", "4b", 0, 0.5, 0.25], ["V", "16k", 0.0749, 0.2286, 0], ["Ge", "4a", 0, 0, 0.25], ["Ge", "8h", 0.1664, 0.6664, 0]]}}, "values": {"volume_Å3_per_atom": 14.6, "density_g_per_cm3": 6.72, "formation_energy_eV_per_atom": -0.691, "band_gap_eV": 0.0, "magnetic_order": "antiferromagnetic", "net_spin_moment_μB_per_formula_unit": 0.0, "largest_atomic_spin_moment_μB": 2.21}, "notes_on_the_results": {"notes": ["Relaxed V₅Ge₃: space group I4/mcm, 16 atoms in the primitive cell, 14.60 Å³ per atom, 6.72 g/cm³", "Neighbours: V1 has 10 V (2 at 2.41 and 8 at 3.05 Å) and 4 Ge at 2.53 Å. V2 has 6 Ge at 2.62 to 2.77 Å and 7 V at 2.66 to 3.15 Å. Ge1 has 2 Ge at 2.41 Å (180° apart) and 8 V at 2.67 Å. Ge2 has 10 V at 2.53 to 2.77 Å.", "Formation energy: −0.691 eV per atom, from bcc V (space group Im-3m, ferromagnetic in the lowest state that our search found in r²SCAN0, unlike the real metal) and Ge (space group Fd-3m).", "Magnetism: antiferromagnetic, with no net moment. Spins are opposed in all of the V2–V2 pairs at 2.66 Å and in all at 2.90 Å. The moments within atomic spheres, whose radii are about 0.4 of each atom's shortest bond and so grow with it, are V2 ±2.19 μB. This order is the lowest that a search in r²SCAN found from eight collinear starts. In r²SCAN itself, the best order with opposed spins lies 20 meV per magnetic atom below the state without moments.", "r²SCAN had relaxed the crystal to 13.85 Å³ per atom.", "Band gap (r²SCAN0): none, so it is a metal."]}, "run_times": {"this_calculation": ["r²SCAN single point, 11 runs: from 10 s (16 atoms, 45 k-points, spin-polarised) to 4.4 min (32 atoms, 80 k-points, spin-polarised, light settings) on 4 vCPUs, summing to 11 min.", "r²SCAN single point, 2 runs (16 atoms, spin-polarised): 20 s (160 k-points, light settings) and 37 s (375 k-points) on 16 vCPUs.", "r²SCAN relaxation (16 atoms, 160 k-points, 6 steps): 23 s on 4 vCPUs (Intel Xeon Platinum 8488C).", "r²SCAN relaxation (16 atoms, 160 k-points, spin-polarised, 6 steps): 21 s on 16 vCPUs (Intel Xeon).", "r²SCAN0 single point (16 atoms, 81 k-points, spin-polarised): 2.4 min on 32 vCPUs (Intel Xeon).", "r²SCAN0 single point (16 atoms, 81 k-points, spin-polarised): 19 min on 32 vCPUs (Intel Xeon).", "r²SCAN0 single point (16 atoms, 81 k-points): 5.3 min on 16 vCPUs (Intel Xeon).", "r²SCAN0 relaxation (16 atoms, 81 k-points, spin-polarised, 12 steps): 66 min on 32 vCPUs (Intel Xeon).", "Together these used 49 vCPU-hours."]}}